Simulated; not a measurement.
{"formula": "Ti6Ni5Pt", "space_group": "P-1", "property": "electric field gradients and quadrupole couplings", "method": {"name": "r²SCAN", "program": "our DFT code", "known_error": "These runs use our DFT code's usual PAW data, as the ground state did."}, "notes": ["The gradients are for atoms at rest. Vzz is the tensor's principal value of largest size. A coupling is the size of eQVzz/h, for the isotope's tabulated quadrupole moment Q (Stone, IAEA, INDC(NDS)-0833, 2021). A site's number counts its element's sites in the structure's order.", "Spin–orbit coupling is left out, which can move the gradients at and beside Pt. In our tests it moved some heavy elements' by next to nothing, and Bi's in Bi₂Se₃ by over half.", "We haven't compared a gradient at Pt with measurement, so the known error doesn't cover it.", "The gradients are those of the magnetic state, whose order, uneven filling of the orbitals or slight distortion can give a site a gradient or an asymmetry that the structure's symmetry forbids. Where it makes a site's atoms differ, the largest is given. An NQR line leaves out the hyperfine field of that order, which would split it.", "The remaining notes are on the crystal's structure and ground state.", "r²SCAN can give a metal moments that are too large, or that the real one lacks, and can choose the wrong order."], "caution": "Some of these results are doubtful; see the notes after them.", "structure": {"cell": {"a": 4.248, "b": 6.333, "c": 7.16, "alpha": 115.65, "beta": 105.41, "gamma": 91.26}, "sites": [["Ti", "2i", 0.1419, 0.4061, 0.3353], ["Ti", "2i", 0.1823, 0.9305, 0.3683], ["Ti", "2i", 0.4714, 0.2184, 0.9569], ["Ni", "1a", 0, 0, 0], ["Ni", "2i", 0.3798, 0.3889, 0.6898], ["Ni", "2i", 0.3966, 0.8003, 0.6868], ["Pt", "1c", 0, 0.5, 0]], "relaxed_in": "r²SCAN", "starting_structure": "a calculated one from the Alexandria database"}, "values": {"sites": {"Ti1": {"Vzz_1e21_V_per_m2": -1.9, "asymmetry": 0.64, "isotope": "49Ti", "quadrupole_coupling_size_MHz": 11.3, "highest_NQR_line_MHz": 2.33}, "Ti2": {"Vzz_1e21_V_per_m2": 1.26, "asymmetry": 0.97, "isotope": "49Ti", "quadrupole_coupling_size_MHz": 7.55, "highest_NQR_line_MHz": 1.45}, "Ti3": {"Vzz_1e21_V_per_m2": 1.58, "asymmetry": 0.18, "isotope": "49Ti", "quadrupole_coupling_size_MHz": 9.45, "highest_NQR_line_MHz": 2.02}, "Ni1": {"Vzz_1e21_V_per_m2": -3.01, "asymmetry": 0.68, "isotope": "61Ni", "quadrupole_coupling_size_MHz": 11.8, "highest_NQR_line_MHz": 6.33}, "Ni2": {"Vzz_1e21_V_per_m2": 3.46, "asymmetry": 0.93, "isotope": "61Ni", "quadrupole_coupling_size_MHz": 13.5, "highest_NQR_line_MHz": 7.68}, "Ni3": {"Vzz_1e21_V_per_m2": 3.54, "asymmetry": 0.78, "isotope": "61Ni", "quadrupole_coupling_size_MHz": 13.9, "highest_NQR_line_MHz": 7.62}, "Pt": {"Vzz_1e21_V_per_m2": -15.4, "asymmetry": 0.79, "Vzz_axis": "at 62° to its shortest bond (to Ti)"}}}, "ground_state": {"method": "r²SCAN", "program": "our DFT code", "energy_above_hull_meV_per_atom": 42, "magnetic_order": "antiferromagnetic", "kind_of_order_is_decided_in_this_method": false}, "notes_on_the_results": {"notes": ["By Löwdin's projections in our DFT code, Pt's d orbitals hold 8.90 electrons, and dxy + dx²−y² − (dxz + dyz)/2 − dz² is +0.01, with z along the axis of Vzz. These counts move charge from anions to cations, so they compare only between sites with like neighbours, and to about 0.03 electron. A positive imbalance makes Vzz more positive, but uneven p orbitals, which aren't counted, often outweigh it.", "The gradient at Pt is what is left of large parts that cancel.", "The gradient at Ni1, Ni2 and Ni3 is less sure than the known error says. In our repeats of gradients over 0.3 × 10²¹ V/m² that passed our other checks, our DFT code's and VASP's sizes differed by over a quarter at 17 of 48 sites of Ni, against 4% of the sites of most other elements.", "At Ti1, Ti2, Ti3, Ni1, Ni2 and Ni3, a coarser mesh of k-points may change the gradient by up to a quarter, or by 0.04 × 10²¹ V/m² where it is small.", "Where the asymmetry is near 1, Vzz's sign and axis say little.", "The remaining notes are on the crystal's structure and ground state.", "The magnetic order is undecided, since the lowest states are too close to rank with confidence."]}, "run_times": {"this_property": ["Our DFT code, r²SCAN single point with electric field gradients (24 atoms, 630 k-points, spin-polarised): 13 min on 60 vCPUs (Intel Xeon).", "Our DFT code, r²SCAN single point with electric field gradients on a coarser k-mesh as a check (24 atoms, 280 k-points, spin-polarised): 3.2 min on 16 vCPUs (Intel Xeon).", "Our DFT code, r²SCAN single point (24 atoms, 280 k-points, spin-polarised): 3.7 min on 16 vCPUs (AMD EPYC).", "Together these used 15 vCPU-hours."]}}